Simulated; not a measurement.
{"material": "amorphous La₀.₈Al₀.₂O₁.₅ on Ge", "family": "amorphous insulators on silicon, germanium and other cubic channels", "design": {"channel": "Ge", "host": "La", "guest": "Al", "share": 0.2, "nitrogen": 0}, "what": "one periodic stack of amorphous La₀.₈Al₀.₂O₁.₅ and Ge(001), with two interfaces", "formula": "Al9La37Ge88O85", "method": "A stack is periodic, with two abrupt interfaces on Ge(001), and has no native oxide, interlayer, hydrogen or fixed charge. The insulator has just enough extra anions to take the electrons of the faces' cut bonds. The insulator was melted and quenched between the faces by the learned potential PET-MAD, with every mass set to 25 u, under restraints that keep the channel whole, its back bonds free of anions, the anions apart and the film unpolarised. Then r²SCAN relaxed it for up to about eight steps at one k-point, with the channel's inner planes held, and lined up the two sides by the potentials at their atoms. The insulator's edges are medians over 6 cells of the glass alone, which PET-MAD quenched and r²SCAN relaxed. They are from PBE0 with 1/ε∞ of exact exchange, in one snapshot of PET-MAD's zero-point and 300 K vibrations. The channel's edges are HSE06's at r²SCAN's lattice, with the valence edge raised as spin–orbit coupling raises r²SCAN's. The code is our DFT code, but for the channel's lattice and spin–orbit shift and the glass's ε∞, which are VASP's.", "check_against_measurements": {"summary": "This method failed its check, against internal photoemission from one group on 12 channels and photoemission from seven groups on silicon. Between channels, a change in the insulator's conduction edge over the channel's valence edge was 0.68 eV off (root mean square), where 0.5 was allowed and predicting no change gives 0.70. A change of insulator was 0.69 eV off for electrons, against 0.64, and 0.87 for holes, against 0.92. Without silica, both were about twice as far off as predicting no change. Against internal photoemission, the conduction edges of insulators other than silica lay 0.5 eV too low on silicon, on average, and 0.5 eV too high on germanium. Barriers for holes were 0.7 eV too high on average, and Al₂O₃'s and HfO₂'s on silicon 0.9 to 2.3 eV too high. Nine of the alloy channels weren't compared, SiGe among them. The channel's gap, which the barrier for electrons subtracts, is unchecked, as are the density, the permittivity and the bonds.", "properties": {}}, "caveats": ["The potential feels no long-range field, and it sets where the ions near the interface end up, and so the interface's dipole. Melting eight pairs again in r²SCAN moved their mean barriers by up to 0.7 eV, and the standard errors leave that out.", "A stack has a gap if r²SCAN gives it over 0.3 eV at its one k-point. The others are averaged in, and the mean is unsound if they are the majority.", "By our own rule, a cell is partly crystallised if its cations' strongest Bragg peak is over half a perfect crystal's. Glassy ones have 0.15 to 0.4 of it, and some lie between.", "The hybrid's gaps of these glasses can miss those of real films by about 2 eV either way. Silica's is 9.9 eV against a measured 8.9 (Afanas'ev and Stesmans, 2000)."], "against_photoemission": "This very pair wasn't compared. In the check's Hf₂La₂O₇ on Ge, the insulator's conduction edge over the channel's valence edge is 0.71 eV above one group's measured value, and the barrier for holes is 0.65 eV below what follows from that group's gap of the insulator. This design may miss by another amount.", "this_stack": {"electron_barrier_ev": 2.307, "hole_barrier_ev": 2.563, "r2scan_gap_at_one_k_point_ev": 0.917}, "mean_of_all_stacks": {"electron_barrier_ev": 2.79, "hole_barrier_ev": 2.079, "percent_with_a_gap": 70.0}, "partly_crystallised": false, "strongest_bragg_peak_of_the_cations": 0.287, "mean_atom_of_the_channel_faces": {"bonds_to_insulator_anions": 2.062, "bonds_to_insulator_cations": 0.0, "bonds_along_the_face": 0.0, "share_with_under_four_bonds": 0.0}, "largest_force_left_ev_angstrom": 0.109, "quench_ps": 14.1, "structure_from_learned_potential": {"lattice_angstrom": [[11.361, 0.0, 0.0], [0.0, 11.361, 0.0], [0.0, 0.0, 32.598]], "sites_fractional": [["Ge", 0.0335, 0.0178, 0.4429], ["Ge", 0.2298, 0.2415, 0.4393], ["Ge", 0.9889, 0.4818, 0.4386], ["Ge", 0.267, 0.7793, 0.43], ["Ge", 0.4845, 0.0002, 0.4358], ["Ge", 0.7823, 0.2702, 0.434], ["Ge", 0.5331, 0.5091, 0.4311], ["Ge", 0.7414, 0.7328, 0.4348], ["Ge", 0.123, 0.3744, 0.3932], ["Ge", 0.3717, 0.1356, 0.3933], ["Ge", 0.1247, 0.8876, 0.3905], ["Ge", 0.3804, 0.6248, 0.3923], ["Ge", 0.64, 0.3713, 0.3889], ["Ge", 0.8909, 0.1218, 0.3954], ["Ge", 0.6297, 0.8827, 0.3952], ["Ge", 0.8817, 0.6218, 0.3928], ["Ge", 0.0023, 0.2499, 0.3489], ["Ge", 0.2539, 0.0069, 0.348], ["Ge", 0.0019, 0.7522, 0.3496], ["Ge", 0.2503, 0.4998, 0.3501], ["Ge", 0.5014, 0.2517, 0.349], ["Ge", 0.7561, 0.0041, 0.351], ["Ge", 0.5052, 0.7549, 0.3498], ["Ge", 0.7561, 0.5046, 0.3473], ["Ge", 0.125, 0.125, 0.305], ["Ge", 0.375, 0.375, 0.305], ["Ge", 0.125, 0.625, 0.305], ["Ge", 0.375, 0.875, 0.305], ["Ge", 0.625, 0.125, 0.305], ["Ge", 0.875, 0.375, 0.305], ["Ge", 0.625, 0.625, 0.305], ["Ge", 0.875, 0.875, 0.305], ["Ge", 0.0, 0.0, 0.2614], ["Ge", 0.25, 0.25, 0.2614], ["Ge", 0.0, 0.5, 0.2614], ["Ge", 0.25, 0.75, 0.2614], ["Ge", 0.5, 0.0, 0.2614], ["Ge", 0.75, 0.25, 0.2614], ["Ge", 0.5, 0.5, 0.2614], ["Ge", 0.75, 0.75, 0.2614], ["Ge", 0.125, 0.375, 0.2178], ["Ge", 0.375, 0.125, 0.2178], ["Ge", 0.125, 0.875, 0.2178], ["Ge", 0.375, 0.625, 0.2178], ["Ge", 0.625, 0.375, 0.2178], ["Ge", 0.875, 0.125, 0.2178], ["Ge", 0.625, 0.875, 0.2178], ["Ge", 0.875, 0.625, 0.2178], ["Ge", 0.0, 0.25, 0.1743], ["Ge", 0.25, 0.0, 0.1743], ["Ge", 0.0, 0.75, 0.1743], ["Ge", 0.25, 0.5, 0.1743], ["Ge", 0.5, 0.25, 0.1743], ["Ge", 0.75, 0.0, 0.1743], ["Ge", 0.5, 0.75, 0.1743], ["Ge", 0.75, 0.5, 0.1743], ["Ge", 0.125, 0.125, 0.1307], ["Ge", 0.375, 0.375, 0.1307], ["Ge", 0.125, 0.625, 0.1307], ["Ge", 0.375, 0.875, 0.1307], ["Ge", 0.625, 0.125, 0.1307], ["Ge", 0.875, 0.375, 0.1307], ["Ge", 0.625, 0.625, 0.1307], ["Ge", 0.875, 0.875, 0.1307], ["Ge", 0.9967, 0.0047, 0.0863], ["Ge", 0.252, 0.247, 0.083], ["Ge", 0.008, 0.4926, 0.0875], ["Ge", 0.2524, 0.7456, 0.0865], ["Ge", 0.5001, 0.9986, 0.0857], ["Ge", 0.7561, 0.2429, 0.0861], ["Ge", 0.5008, 0.4974, 0.0862], ["Ge", 0.7534, 0.7479, 0.0859], ["Ge", 0.1173, 0.366, 0.0386], ["Ge", 0.3825, 0.1223, 0.0379], ["Ge", 0.1207, 0.8703, 0.0455], ["Ge", 0.37, 0.6121, 0.0419], ["Ge", 0.6325, 0.3762, 0.0447], ["Ge", 0.8566, 0.1022, 0.0386], ["Ge", 0.616, 0.8606, 0.0424], ["Ge", 0.8864, 0.621, 0.0458], ["Ge", 0.9591, 0.2621, 0.9979], ["Ge", 0.2619, 0.9702, 0.0013], ["Ge", 0.0215, 0.7237, 1.0], ["Ge", 0.2314, 0.5073, 0.9961], ["Ge", 0.5392, 0.2346, 0.9981], ["Ge", 0.6744, 0.9903, 0.9871], ["Ge", 0.4777, 0.7469, 0.9968], ["Ge", 0.7742, 0.4899, 0.003], ["O", 0.3249, 0.4368, 0.7487], ["O", 0.2065, 0.8328, 0.5626], ["Al", 0.9534, 0.703, 0.7511], ["La", 0.4211, 0.1329, 0.6123], ["O", 0.8319, 0.9655, 0.6578], ["O", 0.3799, 0.8821, 0.4464], ["La", 0.3783, 0.8753, 0.5245], ["O", 0.9368, 0.3732, 0.7237], ["O", 0.6729, 0.1512, 0.9858], ["O", 0.5092, 0.7198, 0.9437], ["O", 0.5187, 0.2834, 0.9467], ["O", 0.6022, 0.8489, 0.7232], ["Al", 0.5746, 0.6622, 0.6287], ["La", 0.333, 0.2939, 0.9052], ["O", 0.974, 0.3232, 0.807], ["O", 0.6118, 0.8917, 0.8815], ["O", 0.6219, 0.5563, 0.6667], ["O", 0.2177, 0.7446, 0.4798], ["La", 0.1959, 0.3165, 0.5531], ["O", 0.6581, 0.1526, 0.7354], ["La", 0.8643, 0.5331, 0.8257], ["La", 0.1126, 0.0074, 0.7351], ["O", 0.4098, 0.0961, 0.8896], ["O", 0.7661, 0.2548, 0.8764], ["La", 0.0888, 0.6204, 0.8994], ["O", 0.1552, 0.936, 0.8039], ["La", 0.2667, 0.7558, 0.795], ["O", 0.9946, 0.9429, 0.487], ["O", 0.2141, 0.6062, 0.6738], ["O", 0.5697, 0.0403, 0.6606], ["La", 0.5874, 0.7222, 0.7779], ["O", 0.2498, 0.5122, 0.5562], ["La", 0.6798, 0.973, 0.6005], ["La", 0.5297, 0.2519, 0.5131], ["O", 0.1398, 0.2263, 0.7495], ["O", 0.1947, 0.8234, 0.7227], ["O", 0.9271, 0.8352, 0.572], ["O", 0.4445, 0.69, 0.5218], ["O", 0.0509, 0.5701, 0.6085], ["La", 0.4201, 0.8977, 0.6987], ["O", 0.4562, 0.8868, 0.8151], ["O", 0.6981, 0.5786, 0.8694], ["La", 0.0703, 0.9596, 0.5923], ["O", 0.9708, 0.465, 0.8815], ["O", 0.9944, 0.6586, 0.7011], ["O", 0.2794, 0.3171, 0.4834], ["O", 0.8862, 0.0958, 0.5901], ["Al", 0.9351, 0.4896, 0.5833], ["La", 0.5019, 0.4229, 0.8016], ["O", 0.208, 0.9944, 0.9508], ["O", 0.8587, 0.3747, 0.9771], ["O", 0.4904, 0.403, 0.8756], ["O", 0.7752, 0.9575, 0.9467], ["O", 0.4913, 0.0513, 0.4865], ["O", 0.7907, 0.7478, 0.4855], ["O", 0.7173, 0.208, 0.4776], ["O", 0.2044, 0.317, 0.6576], ["O", 0.2892, 0.4674, 0.948], ["Al", 0.1665, 0.1717, 0.6463], ["O", 0.57, 0.536, 0.7476], ["O", 0.9669, 0.7731, 0.9519], ["O", 0.3511, 0.8427, 0.9861], ["O", 0.7629, 0.2077, 0.6578], ["La", 0.3907, 0.9024, 0.9146], ["O", 0.6967, 0.3924, 0.5454], ["O", 0.942, 0.8592, 0.7515], ["O", 0.7246, 0.5665, 0.9588], ["O", 0.1893, 0.2332, 0.8572], ["La", 0.4134, 0.5624, 0.7005], ["La", 0.9833, 0.7406, 0.5115], ["La", 0.3327, 0.0724, 0.819], ["O", 0.6392, 0.1706, 0.571], ["O", 0.8524, 0.4668, 0.6304], ["La", 0.9526, 0.8861, 0.826], ["O", 0.9608, 0.0314, 0.8782], ["La", 0.6539, 0.5927, 0.5275], ["O", 0.8618, 0.6024, 0.5565], ["O", 0.4355, 0.7164, 0.6459], ["O", 0.3335, 0.041, 0.7475], ["O", 0.2603, 0.7451, 0.8797], ["O", 0.0941, 0.8071, 0.6415], ["O", 0.8834, 0.374, 0.4586], ["O", 0.1235, 0.6165, 0.9769], ["O", 0.5207, 0.2785, 0.6694], ["O", 0.0461, 0.6634, 0.7932], ["O", 0.7164, 0.3951, 0.7909], ["La", 0.6528, 0.3883, 0.6157], ["O", 0.5374, 0.9843, 0.9583], ["La", 0.6217, 0.1051, 0.9038], ["La", 0.2458, 0.6679, 0.6027], ["O", 0.5636, 0.5577, 0.5888], ["La", 0.3082, 0.557, 0.4942], ["Al", 0.8799, 0.1115, 0.6443], ["O", 0.9858, 0.3583, 0.5616], ["La", 0.7469, 0.4749, 0.7197], ["O", 0.5022, 0.4558, 0.4813], ["Al", 0.9876, 0.2596, 0.7564], ["La", 0.8848, 0.7185, 0.6251], ["La", 0.7407, 0.7449, 0.9132], ["Al", 0.5979, 0.94, 0.8302], ["O", 0.9125, 0.7256, 0.8682], ["O", 0.4396, 0.6158, 0.8199], ["O", 0.7242, 0.8948, 0.8022], ["O", 0.6339, 0.6205, 0.4483], ["La", 0.9858, 0.2522, 0.8784], ["O", 0.277, 0.0835, 0.6692], ["O", 0.0274, 0.1217, 0.6615], ["La", 0.4038, 0.596, 0.8879], ["O", 0.5989, 0.0948, 0.8316], ["O", 0.8136, 0.6346, 0.7602], ["La", 0.9891, 0.9897, 0.9444], ["La", 0.7479, 0.2005, 0.7994], ["Al", 0.6283, 0.1716, 0.683], ["La", 0.6783, 0.413, 0.9102], ["O", 0.4758, 0.9651, 0.5799], ["O", 0.0114, 0.2021, 0.9507], ["La", 0.1924, 0.3814, 0.8056], ["O", 0.0595, 0.5499, 0.4795], ["O", 0.6827, 0.765, 0.6143], ["La", 0.8305, 0.234, 0.5399], ["O", 0.1914, 0.1419, 0.5936], ["O", 0.9164, 0.1195, 0.7596], ["O", 0.2397, 0.4873, 0.8638], ["O", 0.3738, 0.2576, 0.7967], ["O", 0.3983, 0.278, 0.565], ["Al", 0.1286, 0.7314, 0.6869], ["La", 0.3393, 0.2366, 0.7212], ["La", 0.0582, 0.4548, 0.6713], ["O", 0.404, 0.7271, 0.7418], ["O", 0.1343, 0.1306, 0.4618], ["La", 0.7655, 0.9594, 0.7268]]}, "structure_after_r2scan": {"lattice_angstrom": [[11.361, 0.0, 0.0], [0.0, 11.361, 0.0], [0.0, 0.0, 32.598]], "sites_fractional": [["Ge", 0.0263, 0.0154, 0.4406], ["Ge", 0.222, 0.2396, 0.438], ["Ge", 0.9794, 0.4807, 0.4387], ["Ge", 0.2605, 0.778, 0.4285], ["Ge", 0.4744, 0.9978, 0.4362], ["Ge", 0.7706, 0.2705, 0.4345], ["Ge", 0.5242, 0.5113, 0.4308], ["Ge", 0.7328, 0.7311, 0.4351], ["Ge", 0.1155, 0.3743, 0.3929], ["Ge", 0.368, 0.1351, 0.393], ["Ge", 0.1213, 0.8874, 0.3888], ["Ge", 0.3739, 0.6244, 0.3918], ["Ge", 0.6329, 0.3738, 0.3891], ["Ge", 0.8812, 0.123, 0.396], ["Ge", 0.6239, 0.8827, 0.3964], ["Ge", 0.8752, 0.6232, 0.3932], ["Ge", 0.9978, 0.2467, 0.3486], ["Ge", 0.2528, 0.0057, 0.3471], ["Ge", 0.9991, 0.7499, 0.3489], ["Ge", 0.2472, 0.4973, 0.3494], ["Ge", 0.4996, 0.2506, 0.3485], ["Ge", 0.7522, 0.0015, 0.3508], ["Ge", 0.5027, 0.7535, 0.3498], ["Ge", 0.7536, 0.5033, 0.3471], ["Ge", 0.125, 0.125, 0.305], ["Ge", 0.375, 0.375, 0.305], ["Ge", 0.125, 0.625, 0.305], ["Ge", 0.375, 0.875, 0.305], ["Ge", 0.625, 0.125, 0.305], ["Ge", 0.875, 0.375, 0.305], ["Ge", 0.625, 0.625, 0.305], ["Ge", 0.875, 0.875, 0.305], ["Ge", 0.0, 0.0, 0.2614], ["Ge", 0.25, 0.25, 0.2614], ["Ge", 0.0, 0.5, 0.2614], ["Ge", 0.25, 0.75, 0.2614], ["Ge", 0.5, 0.0, 0.2614], ["Ge", 0.75, 0.25, 0.2614], ["Ge", 0.5, 0.5, 0.2614], ["Ge", 0.75, 0.75, 0.2614], ["Ge", 0.125, 0.375, 0.2178], ["Ge", 0.375, 0.125, 0.2178], ["Ge", 0.125, 0.875, 0.2178], ["Ge", 0.375, 0.625, 0.2178], ["Ge", 0.625, 0.375, 0.2178], ["Ge", 0.875, 0.125, 0.2178], ["Ge", 0.625, 0.875, 0.2178], ["Ge", 0.875, 0.625, 0.2178], ["Ge", 0.0, 0.25, 0.1743], ["Ge", 0.25, 0.0, 0.1743], ["Ge", 0.0, 0.75, 0.1743], ["Ge", 0.25, 0.5, 0.1743], ["Ge", 0.5, 0.25, 0.1743], ["Ge", 0.75, 0.0, 0.1743], ["Ge", 0.5, 0.75, 0.1743], ["Ge", 0.75, 0.5, 0.1743], ["Ge", 0.125, 0.125, 0.1307], ["Ge", 0.375, 0.375, 0.1307], ["Ge", 0.125, 0.625, 0.1307], ["Ge", 0.375, 0.875, 0.1307], ["Ge", 0.625, 0.125, 0.1307], ["Ge", 0.875, 0.375, 0.1307], ["Ge", 0.625, 0.625, 0.1307], ["Ge", 0.875, 0.875, 0.1307], ["Ge", 0.995, 0.0063, 0.0872], ["Ge", 0.2512, 0.249, 0.0841], ["Ge", 0.0059, 0.4946, 0.088], ["Ge", 0.2518, 0.747, 0.0869], ["Ge", 0.5, 0.9982, 0.0863], ["Ge", 0.7531, 0.2459, 0.087], ["Ge", 0.4976, 0.5009, 0.0867], ["Ge", 0.7513, 0.7488, 0.0869], ["Ge", 0.1149, 0.3668, 0.0396], ["Ge", 0.3822, 0.1248, 0.0393], ["Ge", 0.1211, 0.8754, 0.047], ["Ge", 0.3662, 0.6139, 0.041], ["Ge", 0.6315, 0.3822, 0.0458], ["Ge", 0.8526, 0.1039, 0.0408], ["Ge", 0.6155, 0.8604, 0.0427], ["Ge", 0.8832, 0.6232, 0.0468], ["Ge", 0.9549, 0.2613, 0.0013], ["Ge", 0.2596, 0.9779, 0.0027], ["Ge", 0.0187, 0.7312, 0.0032], ["Ge", 0.2204, 0.5119, 0.9962], ["Ge", 0.5387, 0.2391, 0.001], ["Ge", 0.6766, 0.9964, 0.9904], ["Ge", 0.47, 0.754, 0.9971], ["Ge", 0.774, 0.4917, 0.0034], ["O", 0.2986, 0.4434, 0.7525], ["O", 0.1753, 0.8265, 0.5601], ["Al", 0.9171, 0.7168, 0.7503], ["La", 0.3888, 0.1385, 0.6136], ["O", 0.8027, 0.9598, 0.6571], ["O", 0.3718, 0.879, 0.4464], ["La", 0.3539, 0.8765, 0.5247], ["O", 0.905, 0.3775, 0.7276], ["O", 0.6709, 0.1573, 0.9893], ["O", 0.4978, 0.72, 0.9445], ["O", 0.5137, 0.2839, 0.9495], ["O", 0.5719, 0.8521, 0.7249], ["Al", 0.5433, 0.6635, 0.6284], ["La", 0.3183, 0.2745, 0.9141], ["O", 0.9502, 0.3324, 0.8103], ["O", 0.6064, 0.9031, 0.8836], ["O", 0.5927, 0.5611, 0.6671], ["O", 0.204, 0.7413, 0.4769], ["La", 0.1684, 0.3192, 0.551], ["O", 0.6292, 0.1603, 0.7373], ["La", 0.843, 0.5382, 0.8243], ["La", 0.0865, 0.0113, 0.7346], ["O", 0.4007, 0.0996, 0.8913], ["O", 0.7426, 0.279, 0.8812], ["La", 0.0605, 0.6508, 0.8995], ["O", 0.1301, 0.938, 0.805], ["La", 0.2203, 0.7419, 0.7982], ["O", 0.9878, 0.9372, 0.4839], ["O", 0.1818, 0.6069, 0.6763], ["O", 0.5365, 0.0432, 0.6633], ["La", 0.5577, 0.7311, 0.7815], ["O", 0.2245, 0.5133, 0.5562], ["La", 0.6454, 0.9769, 0.6022], ["La", 0.5047, 0.2539, 0.5137], ["O", 0.1143, 0.2359, 0.7523], ["O", 0.1626, 0.8266, 0.7224], ["O", 0.907, 0.8367, 0.5712], ["O", 0.4271, 0.6951, 0.522], ["O", 0.023, 0.5686, 0.6103], ["La", 0.3876, 0.9007, 0.7016], ["O", 0.4448, 0.9027, 0.8196], ["O", 0.6859, 0.5966, 0.8701], ["La", 0.0472, 0.9607, 0.5931], ["O", 0.9478, 0.489, 0.8831], ["O", 0.9583, 0.6658, 0.7008], ["O", 0.2689, 0.3137, 0.4827], ["O", 0.8585, 0.0948, 0.5905], ["Al", 0.9077, 0.4888, 0.5852], ["La", 0.4755, 0.4279, 0.8036], ["O", 0.2082, 0.0145, 0.9531], ["O", 0.8614, 0.3767, 0.9797], ["O", 0.4493, 0.411, 0.8788], ["O", 0.7748, 0.969, 0.9487], ["O", 0.4766, 0.0507, 0.4867], ["O", 0.7822, 0.7478, 0.4854], ["O", 0.7008, 0.2115, 0.4777], ["O", 0.1715, 0.3189, 0.662], ["O", 0.2696, 0.4686, 0.9471], ["Al", 0.1344, 0.1755, 0.6479], ["O", 0.5403, 0.5437, 0.7493], ["O", 0.9606, 0.7841, 0.9566], ["O", 0.3441, 0.8491, 0.9873], ["O", 0.7327, 0.2002, 0.6588], ["La", 0.3873, 0.9082, 0.915], ["O", 0.6725, 0.3942, 0.5462], ["O", 0.9127, 0.8723, 0.7495], ["O", 0.7195, 0.5687, 0.9603], ["O", 0.1671, 0.267, 0.8679], ["La", 0.3835, 0.57, 0.703], ["La", 0.9745, 0.7413, 0.5124], ["La", 0.3127, 0.0686, 0.8189], ["O", 0.6068, 0.175, 0.5733], ["O", 0.8238, 0.4631, 0.6319], ["La", 0.9222, 0.9137, 0.8241], ["O", 0.9352, 0.0597, 0.8772], ["La", 0.6353, 0.5964, 0.5296], ["O", 0.8362, 0.6031, 0.5586], ["O", 0.4044, 0.7164, 0.6462], ["O", 0.3085, 0.045, 0.7487], ["O", 0.2432, 0.7742, 0.8876], ["O", 0.0689, 0.8079, 0.6411], ["O", 0.8743, 0.3723, 0.4578], ["O", 0.1168, 0.6246, 0.9789], ["O", 0.491, 0.2826, 0.6708], ["O", 0.0075, 0.6767, 0.7924], ["O", 0.6903, 0.4073, 0.7933], ["La", 0.6231, 0.3889, 0.6165], ["O", 0.5385, 0.9876, 0.9625], ["La", 0.6225, 0.1126, 0.9077], ["La", 0.2164, 0.6659, 0.604], ["O", 0.5341, 0.5565, 0.5892], ["La", 0.2956, 0.5582, 0.4952], ["Al", 0.8509, 0.1067, 0.6446], ["O", 0.9587, 0.3581, 0.563], ["La", 0.7168, 0.4887, 0.7206], ["O", 0.4868, 0.4575, 0.4802], ["Al", 0.9636, 0.2665, 0.7597], ["La", 0.8548, 0.7239, 0.6242], ["La", 0.7271, 0.7566, 0.9152], ["Al", 0.5864, 0.9538, 0.8328], ["O", 0.9005, 0.7679, 0.8739], ["O", 0.426, 0.6209, 0.8247], ["O", 0.7058, 0.9102, 0.802], ["O", 0.6252, 0.6203, 0.4489], ["La", 0.9591, 0.2793, 0.8856], ["O", 0.2433, 0.0865, 0.6713], ["O", 0.9972, 0.1191, 0.6629], ["La", 0.3658, 0.6031, 0.8898], ["O", 0.5931, 0.1071, 0.8365], ["O", 0.7789, 0.649, 0.7611], ["La", 0.9868, 0.9936, 0.9389], ["La", 0.7281, 0.2122, 0.8001], ["Al", 0.5974, 0.1752, 0.6847], ["La", 0.644, 0.4339, 0.9102], ["O", 0.4416, 0.9701, 0.5808], ["O", 0.0039, 0.2005, 0.9539], ["La", 0.1689, 0.3872, 0.8095], ["O", 0.048, 0.5444, 0.4808], ["O", 0.6501, 0.7662, 0.6118], ["La", 0.8041, 0.2353, 0.5419], ["O", 0.1614, 0.1499, 0.5949], ["O", 0.8937, 0.1257, 0.764], ["O", 0.1921, 0.5621, 0.8485], ["O", 0.3469, 0.2587, 0.7992], ["O", 0.3685, 0.2789, 0.5645], ["Al", 0.0963, 0.7335, 0.6873], ["La", 0.3102, 0.244, 0.723], ["La", 0.0247, 0.4564, 0.6733], ["O", 0.3689, 0.7313, 0.7465], ["O", 0.1274, 0.1273, 0.4595], ["La", 0.7324, 0.9671, 0.7267]]}, "definitions": "The barrier for holes is the channel's valence edge less the insulator's, and that for electrons is the insulator's conduction edge less the channel's. By our own rule, the glass's valence edge passes over one filled level for every 20 anions, which in oxides usually puts it 0.2 to 0.7 eV under the highest, and with nitrogen can put it further. Its conduction edge passes over up to as many empty levels that are spread over fewer than ten atoms.", "run_times": ["r²SCAN and HSE06 on the channel's crystal in our DFT code (8 atoms): 44 s on 16 vCPUs (Intel Xeon).", "melt, quench and vibrations of the glass with PET-MAD, 6 runs (100 atoms): 1,351 to 2,062 s each on 4 vCPUs (AMD EPYC).", "r²SCAN relaxation of the glass in our DFT code, 6 runs (100 atoms): 191 to 629 s each on 16 vCPUs (AMD EPYC, Intel Xeon).", "levels of the glass in our DFT code, once with HSE06 and twice with dielectric-dependent PBE0, 6 runs (100 atoms): 270 to 634 s each on 16 vCPUs (AMD EPYC, Intel Xeon).", "melt and quench of the insulator on the channel with PET-MAD, 10 runs (219 atoms): 540 to 3,823 s each on 16 vCPUs (AMD EPYC, Intel Xeon).", "r²SCAN relaxation of the stack in our DFT code, 10 runs (219 atoms): 347 to 895 s each on 16 vCPUs (AMD EPYC, Intel Xeon)."]}